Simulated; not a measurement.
{"fragment": "MoO2Br2", "formula": "MoO2Br2", "face": "Mo(110)", "about": "Part of a network of reactions for the thermal atomic layer deposition of Mo on itself. The slab was cut from the crystal at rev-vdW-DF2's lattice (a = 3.149 Å), and is 6.7 Å thick, with its lowest 50% of atoms held. In rev-vdW-DF2's tests of this slab with Cl, CO and an adatom, a finer k-mesh than the energies' moved an energy of adsorption by up to 0.03 eV (1.5%), a wider cell (where the site was the same) by 0.02 eV (0.8%), and more held layers by 0.02 eV (0.9%), where the percentages are of those energies' mean size. ", "method": "Plane-wave PAW DFT. rev-vdW-DF2 made the structures and vibrations, from starts that learned potentials proposed, and r²SCAN+rVV10, optB88-vdW and RPBE are single points on those structures. optB88-vdW is close kin to rev-vdW-DF2, so their agreement shows little, and RPBE has no dispersion, so it binds large fragments too weakly. A star marks what is adsorbed. Each fragment is alone in its cell on a clean face, where a film that grows is crowded and rough. Energies are electronic, with no zero-point energy unless they say so. The slab is Mo64, with its lowest 32 atoms held, in a cell of 1.12 nm² by 22.5 Å, with a dipole correction. Its k-mesh is 2×2 shifted for structures and 3×3 for energies, which are extrapolated from a Gaussian smearing of 0.2 eV. Each energy had a search for lower electronic states. rev-vdW-DF2's also tested for a magnet, and the other methods have spin only where it found one. Free molecules and solids were relaxed in rev-vdW-DF2 too, in cells and meshes of their own, and each method has one cutoff for them and the slab. Atoms count as bonded within 1.22 times the sum of their covalent radii plus 0.1 Å, and hollows of different stacking aren't told apart. Wavenumbers are with the slab held still, so by the reduced mass the stretch of a bond to one of its atoms is too low, by up to about half where that atom is much the lighter.", "search": "The learned potential PET-MAD relaxed 112 starts, which were made by bringing the free molecule down onto the face, and as that could put its centre on the slab, 72 more that were docked. It then tried 96 changes to the lowest. Another learned potential relaxed 144 more starts. DFT relaxed 5 of the proposed structures.", "known_errors": ["Against 9 binding energies of H, O and small molecules on Ru, Rh and Ir, derived from measurements, the mean absolute error was 0.33 eV (29% of the mean size) in rev-vdW-DF2, 0.49 (43%) in r²SCAN+rVV10, 0.33 (29%) in optB88-vdW and 0.29 (25%) in RPBE. In rev-vdW-DF2, all of them were too strong. RPBE's error is mostly that of NH₃ and two alkanes, which it binds too weakly or not at all. In rev-vdW-DF2, 7 differences between them of over 0.2 eV (0.61 on average) were 25% off, and 100% had the right sign. So rev-vdW-DF2 missed our pass mark (0.2 eV and 25%, with differences under 50% off and 85% right in sign). Trends between faces are barely tested. No measured case had a halogen, a precursor or a large ligand, or was on Mo or a compound.", "In all 26 whole reactions that were checked against tabulated enthalpies (of metal halides, carbonyls and RuO₄), all four methods put the way from the gaseous precursor to the film too far uphill, by a mean 1.6 to 1.9 eV a molecule (47% to 57% of the mean size). Their spread doesn't show this error, and how it's shared among the steps is unknown.", "A random 75 early fragments were searched again, about three times as hard and from another seed. In rev-vdW-DF2 that found a state over 0.1 eV lower (3% of a mean formation energy) in 6 of them, by at most 0.8 eV. The larger ones among them had had about 50 to 65 starts on PET-MAD, where later ones have 112."], "first_starts_that_became_something_else_on_PET-MAD": {"MoO2Br* + Br*": 63, "MoO2* + 2 Br*": 27, "MoOBr* + Br* + O*": 6, "MoOBr2* + O*": 1}, "adsorption_energy_eV": {"reaction": "MoO2Br2(g) → MoO2Br2*", "rev-vdW-DF2": -5.44, "r²SCAN+rVV10": -6.05, "optB88-vdW": -5.37, "RPBE": -3.3, "range": "2.75 eV, 55% of their mean size (0.68 eV without RPBE)", "signs": "agree"}, "formation_energy_eV": {"reaction": "Mo(solid) + 2 HBr(g) + 2 H2O(g) → MoO2Br2* + 3 H2(g)", "rev-vdW-DF2": -6.07, "r²SCAN+rVV10": -6.51, "optB88-vdW": -6.35, "RPBE": -4.18, "range": "2.33 eV, 40% of their mean size (0.44 eV without RPBE)", "signs": "agree"}, "desorption": {"about": "Whole, by detailed balance with an ideal gas, assuming that every collision sticks with no barrier, on 15 sites a nm². It may react sooner. The adsorbate's atoms vibrate harmonically on a rigid slab, with imaginary modes and those under 50 cm⁻¹ raised to that, which understates the entropy of what is loosely bound.", "°C": [200, 300, 400], "rev-vdW-DF2_zero_point_change_on_adsorbing_eV": -0.01, "free_energy_of_adsorption_at_10_Pa_eV": {"rev-vdW-DF2": [-4.01, -3.72, -3.43], "r²SCAN+rVV10": [-4.62, -4.33, -4.04], "optB88-vdW": [-3.94, -3.65, -3.37], "RPBE": [-1.87, -1.58, -1.29]}, "log10_rate_constant_per_s": {"rev-vdW-DF2": [-39.0, -29.1, -22.1], "r²SCAN+rVV10": [-45.5, -34.4, -26.6], "optB88-vdW": [-38.3, -28.5, -21.6], "RPBE": [-16.2, -10.3, -6.1], "range": [29.3, 24.1, 20.5], "range_without_RPBE": [7.2, 5.9, 5.0]}}, "in_rev-vdW-DF2": {"bonded": "Mo to 4 Mo; Br to 3 Mo; Br to 2 Mo; O to 2 Mo; O to 3 Mo", "bonds_to_the_slab_Å": {"Mo1–Mo(s)": [2.44, 2.6, 2.65, 3.14], "Br2–Mo(s)": [2.79, 2.8, 2.82], "Br3–Mo(s)": [2.76, 2.81], "O4–Mo(s)": [2.05, 2.14], "O5–Mo(s)": [2.11, 2.15, 2.16]}, "own_bonds_Å": {"Mo1–Br2": 2.84, "Mo1–Br3": 2.68, "Mo1–O4": 2.0, "Mo1–O5": 2.15}, "bader_charge_e": -2.31, "bader_charges_e": {"Mo1": 0.89, "Br2": -0.52, "Br3": -0.51, "O4": -1.06, "O5": -1.1}, "work_function_eV": {"clean": 4.84, "with_it": 4.51}, "d_band_centre_of_the_bonded_atoms_when_clean_eV": -0.21, "largest_move_of_a_slab_atom_Å": 0.15, "wavenumbers_cm-1": "46 70 77 96 116 122 147 189 225 294 326 366 406 452 513", "poses_and_their_eV_above_it_on_the_structures_mesh": [["Mo to 4 Mo; Br to 3 Mo; Br to 2 Mo; O to 2 Mo; O to 3 Mo", 0.0], ["Mo to 4 Mo; Br to 2 Mo; Br to 3 Mo; O to 2 Mo; O to 3 Mo", 0.0], ["Mo to 4 Mo; Br to 3 Mo (×2); O to 3 Mo (×2)", 0.02], ["Mo to 4 Mo; Br to 3 Mo (×2); O to 3 Mo (×2)", 0.16], ["Mo to 4 Mo; Br to 2 Mo; Br to 1 Mo; O to 2 Mo; O to 3 Mo", 0.22]], "structure_Å": "Mo1 0.00 0.00 1.87; Br2 2.80 -0.24 2.29; Br3 0.10 2.61 2.48; O4 -1.99 -0.03 1.67; O5 0.00 -2.10 1.43; Mo(s) -1.36 -1.27 0.05; Mo(s) -2.28 1.30 0.13; Mo(s) 1.46 -1.29 0.07; Mo(s) 0.58 1.42 -0.03; Mo(s) 4.16 -1.29 0.06; Mo(s) 3.27 1.33 0.03; Mo(s) -0.43 3.90 0.10; Mo(s) -0.35 -3.78 0.11"}, "run_times": ["a search for a fragment's poses with the learned potential PET-MAD (69 atoms): 492 s on 16 vCPUs (AMD EPYC).", "relaxations with a learned potential, and not DFT (69 atoms): 24 s on one shared H100.", "rev-vdW-DF2 relaxation of a slab, 6 runs (64 to 69 atoms): 29 to 178 s each on 16 vCPUs (AMD EPYC).", "rev-vdW-DF2 single point on a slab, with a search for lower electronic states, 4 runs (64 to 69 atoms): 19 to 314 s each on 16 vCPUs (AMD EPYC).", "r²SCAN+rVV10 single point on a slab, with a search for lower electronic states, 2 runs (64 to 69 atoms): 123 to 127 s each on 16 vCPUs (AMD EPYC).", "optB88-vdW single point on a slab, with a search for lower electronic states, 2 runs (64 to 69 atoms): 34 to 37 s each on 16 vCPUs (AMD EPYC).", "RPBE single point on a slab, with a search for lower electronic states, 2 runs (64 to 69 atoms): 32 to 39 s each on 16 vCPUs (AMD EPYC).", "rev-vdW-DF2 force constants of an adsorbate by finite differences in the DFT code (69 atoms): 472 s on 16 vCPUs (AMD EPYC)."]}